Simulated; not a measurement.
{"formula": "Ba5Ta4O15", "space_group": "P-3m1", "property": "band gap", "method": {"name": "HSE06, without phonons or spin–orbit coupling, but for the values that name the coupling", "program": "dft", "known_error": "In our tests on 35 oxides of early transition metals to which it gave over 4 eV, HSE06's gap was always wider than the measured one, mostly an edge of absorption, by 1.0 eV on average."}, "notes": ["The change that spin–orbit coupling makes to the gap is from HSE06 made self-consistent with it."], "values": {"band_gap_eV": 4.55, "gap_type": "indirect, but nearly direct", "valence_top_at": "A", "conduction_bottom_at": "Γ", "least_direct_gap_eV": 4.57, "least_direct_gap_at": "A", "band_gap_with_spin_orbit_eV": 4.45, "least_direct_gap_with_spin_orbit_eV": 4.47}, "measured": ["Measured: band gap 3.98 eV (powder, UV-vis diffuse reflectance).", "Measured: band gap 3.9 eV (layered perovskite type, powder)."], "structure": {"cell": {"a": 5.8, "c": 11.849}, "sites": [["Ba", "1a", 0, 0, 0], ["Ba", "2d", "1/3", "2/3", 0.2114], ["Ba", "2d", "1/3", "2/3", 0.5679], ["Ta", "2c", 0, 0, 0.3137], ["Ta", "2d", "1/3", "2/3", 0.8962], ["O", "3e", 0.5, 0, 0], ["O", "6i", 0.1633, 0.8367, 0.3859], ["O", "6i", 0.1689, 0.8311, 0.8093]], "relaxed_in": "r²SCAN", "starting_structure": "a measured one from the Crystallography Open Database"}, "ground_state": {"method": "r²SCAN", "program": "dft", "energy_above_hull_meV_per_atom": 0, "band_gap_eV": 3.62, "band_gap_with_spin_orbit_eV": 3.51, "magnetic_order": "none"}, "notes_on_the_results": {"notes": ["At their nearest, the two edges' k-points lie 0.27 Å⁻¹ apart."]}, "run_times": {"this_property": ["HSE06 single point with band energies (24 atoms, 36 k-points, bands at 1 k-point): 46 s on 16 vCPUs (AMD EPYC).", "HSE06 single point (24 atoms, 18 k-points): 23 s on 16 vCPUs (AMD EPYC).", "HSE06+SOC single point (24 atoms, 18 k-points): 4.8 min on 16 vCPUs (Intel Xeon).", "Together these used 95 vCPU-minutes."]}}